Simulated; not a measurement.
{"formula": "C8H11NO2S", "space_group": "P-1", "property": "effective masses", "method": {"name": "r²SCAN+rVV10 without spin–orbit coupling or phonons, as the bare bands' conductivity masses, averaged over each edge's carriers at 300 K", "program": "The DFT code and BoltzTraP2 26.3.1"}, "notes": ["A carrier's mass is the harmonic mean over directions.", "The distance to the next band is the least at one k-point, among the states within 0.1 eV of the edge.", "A density-of-states mass gives the effective density of states at 300 K, and can lie under the conductivity mass where a band isn't parabolic.", "Values are capped at 50 mₑ. A heavier mass is only rough, and the interpolation's noise can make it far too light.", "Coordinates of k are in the reciprocal axes of the conventional cell.", "The remaining notes are on the crystal's structure and ground state.", "In a crystal of molecules, the gap in r²SCAN+rVV10 was typically 35 to 45% narrower than by G₀W₀ in our tests."], "caution": "The crystal's structure or ground state is in some doubt; see the notes after the results.", "values": {"electron_mass_mₑ": 3.7, "electron_masses_by_direction_mₑ": {"at 3° from a": 1.4, "at 17° from the normal to the ac plane": 14, "at 9° from the normal to the ab plane": "over 50"}, "electron_density_of_states_mass_mₑ": 6.0, "effective_density_of_conduction_states_at_300_K_per_cm3": 3.7e+20, "conduction_bottom_at": "near k = (0.49, 0.07, −0.28)", "distance_to_the_next_conduction_band_eV": 0.1, "hole_mass_mₑ": 5.6, "hole_masses_by_direction_mₑ": {"at 2° from c": 3.4, "at 19° from [110]": 6.0, "at 12° from [1−10]": 14}, "hole_density_of_states_mass_mₑ": 4.9, "effective_density_of_valence_states_at_300_K_per_cm3": 2.7e+20, "valence_top_at": "zone-boundary point k = (0, 0, 0.5)", "distance_to_the_next_valence_band_eV": 0.14}, "structure": {"cell": {"a": 5.694, "b": 9.058, "c": 8.611, "alpha": 82.34, "beta": 88.02, "gamma": 70.18}, "sites": [["C", "2i", 0.0555, 0.0671, 0.1721], ["C", "2i", 0.1116, 0.8253, 0.3499], ["C", "2i", 0.1586, 0.1663, 0.055], ["C", "2i", 0.1374, 0.1192, 0.6074], ["C", "2i", 0.2052, 0.9174, 0.2402], ["C", "2i", 0.1959, 0.8792, 0.7838], ["C", "2i", 0.2678, 0.4969, 0.7292], ["C", "2i", 0.2916, 0.9719, 0.6754], ["H", "2i", 0.0756, 0.1828, 0.9384], ["H", "2i", 0.1094, 0.5888, 0.668], ["H", "2i", 0.1235, 0.284, 0.0887], ["H", "2i", 0.2106, 0.452, 0.8427], ["H", "2i", 0.2327, 0.7104, 0.4023], ["H", "2i", 0.2134, 0.191, 0.5235], ["H", "2i", 0.3479, 0.4029, 0.6564], ["H", "2i", 0.3598, 0.111, 0.046], ["H", "2i", 0.4, 0.8741, 0.2069], ["H", "2i", 0.313, 0.6916, 0.9664], ["H", "2i", 0.4873, 0.9282, 0.6462], ["O", "2i", 0.3136, 0.5302, 0.1336], ["O", "2i", 0.4244, 0.36, 0.388], ["N", "2i", 0.3599, 0.7317, 0.8573], ["S", "2i", 0.4973, 0.5815, 0.7612]], "relaxed_in": "r²SCAN+rVV10", "starting_structure": "a measured one from the Crystallography Open Database"}, "ground_state": {"method": "r²SCAN+rVV10", "program": "dft", "energy_above_hull_meV_per_atom": 178, "magnetic_order": "none"}, "notes_on_the_results": {"notes": ["Electrons, whose edge lies at a point near k = (0.49, 0.07, −0.28): 1.37 mₑ at 3° from a, 13.7 at 17° from the normal to the ac plane and 55 at 9° from the normal to the ab plane, with a harmonic mean of 3.67. Their density-of-states mass, with all bands and valleys, is 6.03 mₑ. At the edge's own wavevector, the next band lies 0.21 eV higher. Among the states within 0.1 eV of the edge, that vertical distance falls to about 0.10 eV.", "The remaining notes are on the crystal's structure and ground state.", "The crystal's relaxation moved far from the starting structure.", "Its volume ends 8% smaller and its cell's c ends 7% shorter than in the measured structure from which it began. The calculation leaves out thermal and zero-point expansion."], "on_the_method": {"known_error": "We have no test on crystals of molecules or on bands as narrow as its electrons' and holes', whose masses depend strongly on the functional, and whose real carriers often hop as small polarons."}}, "run_times": {"this_property": ["r²SCAN+rVV10 single point with band energies, 6 runs (46 atoms, 24 k-points): from 6 s (bands at 1 k-point) to 28 s (bands at 320 k-points) on 16 vCPUs (AMD EPYC), summing to 1.8 min.", "BoltzTraP2, band interpolation and Boltzmann transport (46 atoms, 7 bands, 341 irreducible k-points): 6 s on 4 vCPUs (AMD EPYC).", "Together these used 29 vCPU-minutes."]}}